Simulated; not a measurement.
{"formula": "CaF2", "space_group": "Fm-3m", "property": "the electronic and static permittivities, Born charges and optical vibrations at Γ", "method": {"name": "the dielectric response, starting from the crystal as relaxed in PBE0", "program": "our DFT code", "run_in": "PBE0", "as_run": ["Our DFT code calculated the response to a field and the vibrations at Γ by perturbation theory in PBE0, for the relaxed crystal."], "by_quantity": ["birefringence: PBE0, of the electrons alone, at long wavelengths; in size", "refractive index: PBE0, of the electrons alone, at long wavelengths"], "in_general": "Perturbation theory gives the electronic permittivity and, except in most magnets, the Born charges. Where it can't take the ground state's functional, another stands in. Harmonic vibrations give the ions' part. Against measurements, r²SCAN's electronic permittivity was typically 5% off (HSE06's 2%), at worst 31% high or 66% low, and the top frequency 3%. Across 120 crystals, r²SCAN's static permittivity was typically 4% off below 20, and 21% above. Our DFT code gives the electrons' response and force constants. A repeat uses VASP. Our own scripts take slopes where runs give only forces or Berry phases, impose symmetry and sum rules, find the modes, and apply Gonze and Lee's formulas."}, "notes": ["Our DFT code calculated the response to a field and the vibrations at Γ by perturbation theory in PBE0, for the relaxed crystal."], "values": {"electronic_permittivity": 2.1, "static_permittivity": 7.6, "refractive_index": 1.451, "birefringence": 0, "lowest_optical_vibration_at_Γ_in_cm⁻¹": 247, "highest_vibration_at_Γ_without_the_longitudinal_shift_in_cm⁻¹": 318, "highest_vibration_at_Γ_with_the_longitudinal_shift_in_cm⁻¹": 469}, "structure": {"cell": {"a": 5.464}, "sites": [["Ca", "4a", 0, 0, 0], ["F", "8c", 0.25, 0.25, 0.25]], "relaxed_in": "PBE0", "starting_structure": "a measured one from the Crystallography Open Database"}, "notes_on_the_results": {"notes": ["Electronic permittivity ε∞, with the ions held: 2.10. Well below the gap and above the vibrations, the mean gives a refractive index of 1.451.", "Born charges in e, as means over directions: Ca +2.33, F −1.16.", "Static permittivity, with the ions free and the cell held: 7.60. The ions' part comes from the vibration at 247 cm⁻¹, whose kinetic energy is 51% F and 49% Ca.", "Optical vibrations at Γ, without the longitudinal shift, in cm⁻¹: 247* (×3), 318 (×3). Those marked * are infrared-active. The lowest one's kinetic energy is 51% F and 49% Ca, and the highest one's 100% F. With the field that a long polar wave brings, the highest frequency in any direction is 469 cm⁻¹, and that vibration's kinetic energy is 51% F and 49% Ca."]}, "run_times": {"this_calculation": ["Our DFT code, PBE0 DFPT Γ-point phonons with their ground state (3 atoms, 6×6×6 k-mesh): 16 s on 16 vCPUs (Intel Xeon).", "Our DFT code, PBE0 single point (3 atoms, 4×4×4 k-mesh): 2 s on 16 vCPUs (Intel Xeon).", "Our DFT code, PBE0 DFPT permittivity and Born charges with their ground state (3 atoms, 4×4×4 k-mesh): 5 s on 16 vCPUs (Intel Xeon).", "Together these used 6.1 vCPU-minutes."]}}